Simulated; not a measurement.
{"material": "amorphous Al₅₆B₄₄ oxynitride with 39% N", "family": "silicate glasses and oxynitrides", "design": {"base": "B", "second": "Al", "second_percent": 56, "third": null, "third_percent": 0, "fourth": null, "fourth_percent": 0, "nitrogen": 39}, "nominal_atomic_percent": {"Al": 24.83, "B": 19.51, "N": 21.71, "O": 33.95}, "method": "One cell of this glass, which learned potentials quenched from the melt and DFT then relaxed. One cell's values scatter about the glass's. Springs kept the hot anions from pairing. So fast a quench leaves more disorder than a real glass has, and the composition may really crystallise or unmix. VASP then calculated the cells in r²SCAN+rVV10 at one k-point, without spin. A cell counts as relaxed if no force is over 0.15 eV/Å. A learned potential proposes how the ions follow a strain or a field, and directions in which it slides are pinned. That can leave one cell's modulus a fifth too high. The moduli are Voigt's averages, an upper bound. Neighbours are counted within 1.32 times the cation's usual distance to its three nearest anions, and their means are over the cations. The mean bond length averages each kind of bond's median. The formation energy is from the elements' crystals and molecules, whose runs had their own cutoff and k-meshes, with no correction. The electrons' responses are plain r²SCAN's. The spectrum is of independent electrons on a finer mesh, with the empty bands raised by HSE06's shift. Tauc's line is fitted where α is 30,000 to 200,000 per cm, and no gap is given where it ends well below the cells' lowest transitions. The index is at 633 nm, from ε∞ in a finite field, with that spectrum's dispersion.", "check_against_measurements": {"summary": "Against measurements on dense films and bulk glasses of oxides and oxynitrides, this method's mean error, and its root-mean-square error in a change, were: density 1% low and 5% (45 cases); Young's modulus 18% low and 21% (29 cases); index 1% high and 3% (34 cases); dielectric constant κ 3% low and 37% (76 cases); Tauc gap 13% low and 23% (31 cases, and 1 with no value). Over amorphous materials of all sorts, they were 1% high and 2% for 50 bond lengths, and 1% high and 13% for 53 coordination numbers. No formation energy or thermal conductivity was compared.", "properties": {"density": {"bar": "met", "least_change_taken_as_resolved": "12%"}, "Young's modulus": {"bar": "missed, with an error in a change of 21% (23% among films), against a bar of 11% and 64% for predicting no change", "least_change_taken_as_resolved": "26%"}, "refractive index": {"bar": "missed, with an error in a change of 4.1% among films, against a bar of 3.5% and 19% for predicting no change", "least_change_taken_as_resolved": "7%"}, "dielectric constant κ": {"bar": "missed, with an error in a change of 37% (45% among films), against a bar of 15% and 90% for predicting no change", "least_change_taken_as_resolved": "57%"}, "Tauc gap": {"bar": "missed, with an error in a change of 23%, against a bar of 9% and 39% for predicting no change", "least_change_taken_as_resolved": "26%"}, "mean bond length": {"bar": "missed, with an error in a change of 2.7% among films, against a bar of 2% and 22% for predicting no change", "least_change_taken_as_resolved": "4%"}, "mean coordination number": {"bar": "missed, with an error in a change of 13% (15% among films), against a bar of 10% and 69% for predicting no change", "least_change_taken_as_resolved": "17%"}}}, "caution": "Some of these results are doubtful; see the notes after them.", "atoms_in_the_cell": {"Al": 24, "B": 19, "N": 21, "O": 33}, "density_g_per_cm3": 2.784, "youngs_modulus_gpa": 150.557, "mean_coordination": 3.791, "mean_bond_length_angstrom": 1.706, "formation_energy_ev_per_atom": -2.187, "static_dielectric_constant": 7.324, "refractive_index": 1.78, "tauc_gap_ev": 4.822, "bulk_modulus_gpa": 119.7, "shear_modulus_gpa": 58.339, "electronic_dielectric_constant": 3.102, "hse06_gap_between_levels_at_gamma_ev": 4.867, "failures": [], "structure_from_the_learned_potential": {"cubic_cell_side_angstrom": 10.014, "positions_angstrom": {"Al": [[7.649, 2.851, 6.85], [3.766, 4.954, 1.422], [2.322, 5.31, 6.572], [7.231, 7.546, 5.083], [2.295, 7.986, 5.935], [3.784, 2.172, 0.231], [5.321, 9.216, 7.347], [5.854, 5.433, 3.426], [9.665, 0.283, 7.088], [8.447, 1.952, 4.471], [7.733, 6.788, 1.461], [2.204, 7.58, 0.507], [5.294, 4.992, 6.241], [0.852, 0.555, 4.322], [9.577, 8.823, 9.904], [3.062, 7.174, 3.426], [6.231, 1.251, 0.058], [3.576, 6.719, 8.473], [0.434, 3.221, 7.883], [8.737, 5.168, 4.357], [8.425, 5.372, 8.659], [2.305, 2.007, 6.639], [8.168, 9.521, 2.592], [5.695, 0.755, 2.677]], "B": [[4.942, 2.828, 7.786], [5.701, 0.91, 5.198], [6.171, 6.922, 8.911], [3.303, 5.163, 4.258], [9.299, 4.325, 0.973], [8.265, 2.769, 9.29], [5.647, 8.714, 0.477], [0.722, 6.86, 8.279], [1.548, 4.009, 0.459], [9.744, 7.986, 5.396], [0.735, 3.551, 5.002], [7.849, 8.73, 7.494], [3.448, 9.864, 5.051], [1.493, 0.758, 9.149], [2.103, 9.127, 2.943], [3.754, 9.711, 9.425], [1.231, 4.729, 2.87], [5.671, 8.18, 2.826], [8.157, 2.229, 1.761]], "N": [[6.415, 7.474, 0.2], [8.813, 9.154, 8.291], [9.002, 6.962, 5.048], [0.665, 4.441, 1.523], [0.503, 9.052, 5.808], [8.642, 3.054, 0.622], [7.409, 0.955, 1.599], [2.684, 5.075, 2.934], [5.261, 9.726, 9.365], [1.391, 3.712, 6.327], [2.782, 8.819, 4.244], [1.941, 6.877, 7.517], [6.912, 8.4, 3.465], [5.267, 9.095, 1.799], [8.691, 3.631, 8.174], [0.977, 1.391, 7.877], [2.006, 7.935, 2.173], [6.91, 8.48, 6.615], [2.813, 6.253, 5.074], [0.456, 4.61, 4.067], [2.916, 0.836, 9.44]], "O": [[2.47, 0.925, 5.296], [7.637, 5.714, 2.956], [9.114, 0.304, 3.827], [1.205, 4.05, 9.182], [5.958, 3.484, 7.019], [9.624, 6.273, 7.831], [8.402, 2.813, 2.93], [5.37, 4.736, 1.907], [5.726, 0.811, 6.529], [4.881, 7.032, 3.142], [3.726, 9.099, 6.395], [4.964, 1.755, 1.421], [4.658, 0.395, 4.407], [3.786, 2.594, 7.193], [6.807, 5.858, 8.348], [8.095, 3.746, 5.323], [6.6, 1.445, 4.299], [1.58, 0.333, 2.75], [3.95, 5.261, 7.376], [5.126, 2.611, 9.128], [7.482, 1.741, 8.887], [5.135, 7.437, 8.095], [4.489, 4.51, 4.603], [6.342, 5.982, 5.198], [8.662, 5.495, 0.467], [0.68, 7.416, 9.581], [0.356, 2.247, 4.712], [8.788, 8.3, 1.393], [3.231, 6.118, 0.151], [2.854, 3.551, 0.741], [8.519, 1.394, 6.291], [3.169, 8.455, 9.338], [0.67, 0.117, 9.993]]}}, "structure_relaxed_by_dft": {"cubic_cell_side_angstrom": 9.997, "positions_angstrom": {"Al": [[7.625, 2.815, 6.841], [3.783, 4.951, 1.421], [2.328, 5.303, 6.582], [7.221, 7.545, 5.091], [2.306, 7.966, 5.92], [3.786, 2.178, 0.249], [5.316, 9.223, 7.338], [5.844, 5.417, 3.435], [9.65, 0.276, 7.081], [8.443, 1.957, 4.458], [7.717, 6.737, 1.415], [2.184, 7.557, 0.508], [5.319, 5.003, 6.273], [0.85, 0.557, 4.314], [9.556, 8.831, 9.931], [3.044, 7.145, 3.423], [6.227, 1.241, 0.054], [3.563, 6.724, 8.467], [0.44, 3.217, 7.866], [8.712, 5.157, 4.334], [8.384, 5.354, 8.616], [2.306, 2.001, 6.625], [8.141, 9.497, 2.608], [5.686, 0.728, 2.681]], "B": [[4.935, 2.82, 7.776], [5.701, 0.933, 5.185], [6.145, 6.888, 8.859], [3.293, 5.144, 4.271], [9.289, 4.301, 0.966], [8.256, 2.755, 9.262], [5.632, 8.67, 0.456], [0.697, 6.872, 8.262], [1.556, 4.03, 0.441], [9.733, 7.98, 5.379], [0.732, 3.555, 4.995], [7.84, 8.708, 7.519], [3.449, 9.849, 5.029], [1.484, 0.772, 9.154], [2.101, 9.108, 2.929], [3.742, 9.704, 9.414], [1.236, 4.723, 2.852], [5.655, 8.16, 2.836], [8.16, 2.208, 1.747]], "N": [[6.4, 7.427, 0.167], [8.806, 9.147, 8.307], [8.996, 6.955, 5.016], [0.673, 4.451, 1.501], [0.513, 9.037, 5.802], [8.64, 3.029, 0.608], [7.406, 0.936, 1.584], [2.695, 5.068, 2.933], [5.253, 9.705, 9.341], [1.393, 3.715, 6.313], [2.797, 8.801, 4.229], [1.924, 6.873, 7.51], [6.86, 8.447, 3.518], [5.256, 9.042, 1.776], [8.679, 3.615, 8.146], [0.979, 1.387, 7.867], [1.979, 7.909, 2.178], [6.908, 8.475, 6.626], [2.793, 6.245, 5.077], [0.454, 4.595, 4.041], [2.911, 0.847, 9.434]], "O": [[2.466, 0.928, 5.277], [7.621, 5.724, 2.939], [9.101, 0.307, 3.821], [1.22, 4.056, 9.143], [5.952, 3.468, 7.007], [9.577, 6.283, 7.818], [8.412, 2.81, 2.913], [5.387, 4.72, 1.902], [5.729, 0.833, 6.519], [4.866, 7.006, 3.163], [3.735, 9.093, 6.381], [4.956, 1.736, 1.433], [4.659, 0.414, 4.389], [3.775, 2.588, 7.187], [6.751, 5.807, 8.278], [8.092, 3.729, 5.315], [6.599, 1.47, 4.284], [1.586, 0.341, 2.741], [3.948, 5.261, 7.385], [5.125, 2.605, 9.123], [7.463, 1.731, 8.849], [5.113, 7.438, 8.06], [4.496, 4.519, 4.629], [6.358, 5.971, 5.203], [8.634, 5.466, 0.434], [0.662, 7.426, 9.57], [0.358, 2.244, 4.714], [8.744, 8.264, 1.416], [3.229, 6.112, 0.157], [2.863, 3.564, 0.732], [8.507, 1.377, 6.27], [3.147, 8.445, 9.332], [0.656, 0.151, 0.014]]}}, "notes_on_the_results": {"known_limit": "Over the 6 cells of amorphous Al₅₆B₄₄ oxynitride with 39% N, 6 of the 114 B atoms have only two neighbours. The learned potential's fast quench often leaves such atoms, so boron's coordination here, and the properties that depend on it, needn't be a real glass's."}, "run_times": ["melt and quench on the learned potential PET-MAD-S 1.6 (with VASP's single points, to correct its pressure), 6 runs (97 to 99 atoms): 5,778 to 6,506 s each on 4 vCPUs (AMD EPYC).", "r²SCAN+rVV10 relaxation in VASP, 6 runs (97 to 99 atoms): 263 to 509 s each on 16 vCPUs (AMD EPYC).", "r²SCAN response to a field in VASP, 4 runs (97 atoms): 503 to 1,112 s each on 16 vCPUs (AMD EPYC).", "r²SCAN+rVV10 force constants in VASP, 4 runs (97 atoms): 565 to 1,148 s each on 16 vCPUs (AMD EPYC).", "r²SCAN+rVV10 elastic constants in VASP, 6 runs (97 to 99 atoms): 424 to 934 s each on 16 vCPUs (AMD EPYC, Intel Xeon).", "HSE06 levels in VASP, 4 runs (97 atoms): 76 to 105 s each on 16 vCPUs (AMD EPYC, Intel Xeon).", "r²SCAN optical spectrum in VASP, 4 runs (97 atoms): 336 to 507 s each on 16 vCPUs (AMD EPYC)."]}